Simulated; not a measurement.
{"material": "NiAl on InAlAs₂(110)", "family": "semiconductors under one contact", "design": {"semiconductor": "InAlAs2", "face": "(110)", "contact": "NiAl"}, "name": "NiAl on InAlAs₂(110)", "semiconductor": "InAlAs2", "semiconductor_face": "(110)", "contact": "NiAl", "contact_structure": "CsCl type", "contact_space_group": "Pm-3m", "spin": "none, so any magnetic order is left out", "terminating_element": null, "segregated_element": null, "method": "Periodic cells of alternating semiconductor and contact, each with two interfaces and its own orientation of the contact, which takes the strain. The learned potential PET-MAD chose each cell's endings and arrangement. Our DFT code then relaxed all but the semiconductor's middle in r²SCAN (PAW, 480 eV). A barrier joins r²SCAN's Fermi level to the bulk's HSE06 band edges through the electrostatic potential in that middle, with spin–orbit coupling in the valence edge. It and the interface energy are means of the cell's two interfaces. The interface energy is against the bulk semiconductor and the strained contact, whose strain energy is the learned potential's, at the chemical potentials given, which are in the middle of any range that is left free, and against the pure element for any added atoms. That with no reservoir has each cell at the potentials that favour it least, of those that the two crystals allow with the difference between the two mixed elements held as given. A relaxation has settled once its forces are under 0.12 eV/Å and the next step promises under 0.03 eV, or once they are under 0.35 eV/Å and two steps have gained under 0.03 eV.", "check_against_measurements": {"summary": "The calculated electron barriers were compared with 84 published values, for cleanly laid metals and a few silicides on 16 semiconductors, and their difference between two semiconductors under one contact was 0.42 eV off (root mean square), or 0.38 eV without two partly finished cases. Diamond, SiC, GaN and ZnO were then set aside, as their barriers had been 0.6 to 1.2 eV off in separate checks of changing the contact, and on the other eleven it was 0.30 eV off, against 0.58 eV for predicting none, with barriers that were 0.16 eV too low on average, and nearly 0.4 eV on ZnS, ZnTe and CdTe. The difference between two contacts on one III–V crystal was worse than predicting none, and so was that between two nitrides or other such compounds on Si or Ge. On Ge, counting a later comparison, six of the seven contacts that were calculated under 0.35 eV measure 0.49 to 0.60. The ordered alloys, InAs, GaSb, AlSb, AlP, BP, BAs, BeTe, CdSe, the polar faces of CdS, compound contacts on any of these but Si and Ge, hole barriers, interface energies and the effect of changing the face are unchecked.", "properties": {"electron barrier": {"bar": "missed, with an error in a change of 0.42 eV, against a bar of 0.40 and 1.50 for predicting no change, once two partly finished cases are counted", "least_change_taken_as_resolved": "0.45 eV"}}, "failed": {"a barrier's change between two contacts on one III–V crystal": "an error in a change of 0.22 eV, against a bar of 0.40 and 0.17 for predicting no change", "a barrier's change between two nitrides or other such compounds on Si or Ge": "an error in a change of 0.36 eV, against a bar of 0.40 and 0.26 for predicting no change"}}, "notes": ["arsenic's chemical potential is against its layers as r²SCAN relaxed them, which lie much further apart than in grey arsenic", "every interface is clean and at 0 K; the search lets the outer 3 to 4 Å of each crystal mix, which for a reactive metal can take up most or all of the contact, as that may be only 11 Å thick", "the search is short and can miss the lowest arrangement, and the barriers have no image lowering or band bending", "the k-mesh is shifted to leave out the zone's centre, so states at a band's very edge aren't sampled; a negative barrier means that the Fermi level lies in the band, and its size is rough", "VASP supplied the band edges' small steps from the k-mesh to the true extrema, and the spin–orbit shift", "the two mixed elements' chemical potentials differ as the energies of formation of InAs and AlAs do, or as nearly as the contact allows", "InAlAs₂ is an ordered crystal, which stands for the alloy with equal parts"], "electron_barrier_eV": 0.36, "hole_barrier_eV": 1.0, "hse06_band_gap_eV": 1.36, "interface_energy_J_per_m2": 1.28, "interface_energy_with_no_reservoir_J_per_m2": 1.55, "values_are": "means over the cells", "cells_without_a_result": 0, "barrier_standard_error_eV": 0.07, "barrier_standard_error_is": "from the 0.14 eV by which such a contact's cells usually scatter", "chemical_potentials_against_the_elements_eV": {"In": -0.37, "Al": -0.85, "As": -0.37, "Ni": -0.5}, "cells": [{"contact_face": "(100)", "contact_strains_percent": [3.0, -3.2], "area_angstrom2": 49.0, "formula": "Al36As24In10Ni30", "electron_barrier_eV": 0.3, "hole_barrier_eV": 1.07, "interface_energy_J_per_m2": 1.28, "depth_of_the_deepest_atom_whose_bonding_differs_from_the_bulks_angstrom": 4.4, "k_mesh": [4, 4, 1], "largest_force_eV_per_angstrom": 0.092, "relaxation_settled": true, "thickest_mixed_layer_angstrom": 0.0, "contact_atoms": 54, "contact_atoms_over_3.6_angstrom_from_the_semiconductors": 32, "structure_from_the_learned_potential": {"lattice_angstrom": [[0.0, 5.901, 0.0], [-8.311, 0.0, 0.0], [2.772, -0.055, 35.679]], "species": ["Ni", "Ni", "Ni", "Ni", "Ni", "Ni", "Al", "Al", "Al", "Al", "Al", "Al", "Ni", "Ni", "Ni", "Ni", "Ni", "Ni", "As", "Al", "Al", "As", "As", "As", "As", "In", "In", "Al", "Al", "As", "As", "As", "As", "In", "In", "Al", "As", "Al", "As", "As", "As", "In", "In", "Al", "As", "Al", "As", "As", "As", "In", "In", "Al", "As", "Al", "As", "As", "As", "In", "In", "Al", "Al", "As", "As", "As", "Ni", "Ni", "Ni", "Ni", "Ni", "Ni", "Al", "Al", "Al", "Al", "Al", "Al", "Ni", "Ni", "Ni", "Ni", "Ni", "Ni", "Al", "Al", "Al", "Al", "Al", "Al", "Ni", "Ni", "Ni", "Ni", "Ni", "Ni", "Al", "Al", "Al", "Al", "Al", "Al"], "cartesian_positions_angstrom": [[-3.468, 3.471, -15.997], [-0.69, 3.471, -15.997], [-3.464, 0.496, -15.993], [-0.693, 0.496, -15.993], [-6.233, 0.512, -15.981], [-6.233, 3.454, -15.98], [-2.078, 1.994, -14.636], [-7.604, 1.981, -14.587], [-4.863, 1.982, -14.587], [-4.841, 4.936, -14.554], [-7.626, 4.936, -14.554], [-2.078, 4.922, -14.496], [-0.694, 0.541, -13.172], [-3.462, 0.542, -13.17], [-0.666, 3.41, -13.154], [-3.49, 3.409, -13.154], [-6.234, 3.53, -13.043], [-6.233, 0.444, -13.022], [-2.076, 1.976, -11.816], [-7.76, 4.97, -11.71], [-4.708, 4.969, -11.709], [-4.838, 1.97, -11.725], [-7.624, 1.968, -11.724], [-8.259, 4.58, -9.322], [-4.192, 4.581, -9.324], [-2.072, 3.027, -9.328], [-6.225, 2.891, -9.24], [-4.14, 5.9, -7.253], [-0.013, 5.901, -7.252], [-2.076, 1.355, -7.31], [-6.231, 1.281, -7.235], [-4.156, 4.554, -5.194], [0.0, 4.554, -5.194], [-6.233, 2.951, -5.194], [-2.078, 2.951, -5.194], [-4.156, 0.0, -3.117], [-6.233, 1.348, -3.117], [0.0, 0.0, -3.117], [-2.078, 1.348, -3.117], [-4.156, 4.554, -1.039], [0.0, 4.554, -1.039], [-6.233, 2.951, -1.039], [-2.078, 2.951, -1.039], [-4.156, 0.0, 1.039], [-6.233, 1.348, 1.039], [0.0, 0.0, 1.039], [-2.078, 1.348, 1.039], [-4.156, 4.554, 3.117], [0.0, 4.554, 3.117], [-6.233, 2.951, 3.117], [-2.078, 2.951, 3.117], [-4.156, 0.0, 5.194], [-6.233, 1.348, 5.194], [0.0, 0.0, 5.194], [-2.078, 1.348, 5.194], [-8.134, 4.533, 7.218], [-4.324, 4.534, 7.218], [-2.075, 3.212, 7.133], [-6.23, 2.677, 7.374], [-7.672, 4.939, 9.632], [-4.794, 4.937, 9.632], [-4.661, 1.918, 9.683], [-7.8, 1.915, 9.685], [-2.077, 4.856, 9.85], [-6.232, 3.376, 10.947], [-6.231, 0.51, 10.943], [-3.506, 3.413, 11.134], [-0.646, 3.412, 11.133], [-3.467, 0.448, 11.14], [-0.688, 0.449, 11.141], [-2.076, 1.94, 12.512], [-4.867, 4.885, 12.514], [-7.598, 4.885, 12.514], [-7.606, 1.93, 12.548], [-4.857, 1.931, 12.549], [-2.077, 4.872, 12.569], [-6.232, 0.453, 13.947], [-6.232, 3.408, 13.951], [-0.686, 0.458, 13.958], [-3.466, 0.457, 13.958], [-3.469, 3.403, 13.959], [-0.683, 3.402, 13.96], [-4.848, 4.882, 15.39], [-2.076, 4.881, 15.395], [-7.615, 4.882, 15.392], [-4.85, 1.93, 15.399], [-2.076, 1.93, 15.389], [-7.614, 1.93, 15.4], [-3.462, 3.406, 16.818], [-0.692, 3.406, 16.822], [-6.23, 3.409, 16.83], [-3.462, 0.452, 16.817], [-0.691, 0.452, 16.822], [-6.231, 0.45, 16.831], [-4.841, 4.881, 18.256], [-2.08, 4.881, 18.254], [-7.618, 4.88, 18.257], [-4.846, 1.929, 18.249], [-2.076, 1.929, 18.246], [-7.617, 1.929, 18.246]]}, "structure_relaxed_in_r2scan": {"lattice_angstrom": [[0.0, 5.901, 0.0], [-8.311, 0.0, 0.0], [2.768, -0.047, 35.615]], "species": ["Ni", "Ni", "Ni", "Ni", "Ni", "Ni", "Al", "Al", "Al", "Al", "Al", "Al", "Ni", "Ni", "Ni", "Ni", "Ni", "Ni", "As", "Al", "Al", "As", "As", "As", "As", "In", "In", "Al", "Al", "As", "As", "As", "As", "In", "In", "Al", "As", "Al", "As", "As", "As", "In", "In", "Al", "As", "Al", "As", "As", "As", "In", "In", "Al", "As", "Al", "As", "As", "As", "In", "In", "Al", "Al", "As", "As", "As", "Ni", "Ni", "Ni", "Ni", "Ni", "Ni", "Al", "Al", "Al", "Al", "Al", "Al", "Ni", "Ni", "Ni", "Ni", "Ni", "Ni", "Al", "Al", "Al", "Al", "Al", "Al", "Ni", "Ni", "Ni", "Ni", "Ni", "Ni", "Al", "Al", "Al", "Al", "Al", "Al"], "cartesian_positions_angstrom": [[-3.469, 3.466, -15.981], [-0.684, 3.465, -15.973], [-3.457, 0.493, -15.97], [-0.694, 0.494, -15.958], [-6.23, 0.479, -15.928], [-6.23, 3.48, -15.948], [-2.078, 1.996, -14.634], [-7.612, 1.982, -14.591], [-4.848, 1.981, -14.592], [-4.84, 4.928, -14.526], [-7.618, 4.927, -14.526], [-2.078, 4.911, -14.51], [-0.71, 0.534, -13.155], [-3.439, 0.53, -13.146], [-0.672, 3.406, -13.129], [-3.48, 3.411, -13.124], [-6.231, 3.4, -13.019], [-6.232, 0.571, -13.03], [-2.079, 1.969, -11.841], [-7.707, 4.972, -11.733], [-4.762, 4.972, -11.732], [-4.826, 1.95, -11.682], [-7.64, 1.948, -11.685], [-8.266, 4.585, -9.329], [-4.191, 4.587, -9.33], [-2.073, 3.027, -9.363], [-6.227, 2.908, -9.256], [-4.141, 5.909, -7.273], [-0.011, 5.908, -7.273], [-2.076, 1.369, -7.308], [-6.231, 1.297, -7.231], [-4.156, 4.554, -5.194], [0.0, 4.554, -5.194], [-6.233, 2.951, -5.194], [-2.078, 2.951, -5.194], [-4.156, 0.0, -3.117], [-6.233, 1.348, -3.117], [0.0, 0.0, -3.117], [-2.078, 1.348, -3.117], [-4.156, 4.554, -1.039], [0.0, 4.554, -1.039], [-6.233, 2.951, -1.039], [-2.078, 2.951, -1.039], [-4.156, 0.0, 1.039], [-6.233, 1.348, 1.039], [0.0, 0.0, 1.039], [-2.078, 1.348, 1.039], [-4.156, 4.554, 3.117], [0.0, 4.554, 3.117], [-6.233, 2.951, 3.117], [-2.078, 2.951, 3.117], [-4.156, 0.0, 5.194], [-6.233, 1.348, 5.194], [0.0, 0.0, 5.194], [-2.078, 1.348, 5.194], [-8.115, 4.537, 7.207], [-4.346, 4.534, 7.209], [-2.074, 3.283, 7.074], [-6.232, 2.657, 7.406], [-7.667, 4.952, 9.659], [-4.799, 4.952, 9.661], [-4.66, 1.907, 9.715], [-7.803, 1.908, 9.709], [-2.076, 4.892, 9.86], [-6.232, 3.343, 10.946], [-6.233, 0.552, 10.976], [-3.501, 3.427, 11.128], [-0.653, 3.426, 11.124], [-3.466, 0.442, 11.16], [-0.689, 0.444, 11.153], [-2.075, 1.946, 12.521], [-4.869, 4.881, 12.508], [-7.598, 4.882, 12.507], [-7.614, 1.94, 12.546], [-4.856, 1.94, 12.543], [-2.076, 4.869, 12.565], [-6.235, 0.443, 13.915], [-6.235, 3.426, 13.931], [-0.69, 0.455, 13.95], [-3.463, 0.461, 13.94], [-3.472, 3.406, 13.946], [-0.68, 3.411, 13.954], [-4.856, 4.888, 15.375], [-2.076, 4.886, 15.378], [-7.612, 4.887, 15.386], [-4.856, 1.93, 15.378], [-2.08, 1.933, 15.375], [-7.608, 1.931, 15.381], [-3.469, 3.418, 16.78], [-0.695, 3.398, 16.796], [-6.226, 3.4, 16.817], [-3.468, 0.45, 16.782], [-0.69, 0.469, 16.798], [-6.231, 0.466, 16.816], [-4.844, 4.888, 18.221], [-2.083, 4.888, 18.215], [-7.618, 4.884, 18.22], [-4.834, 1.929, 18.224], [-2.09, 1.93, 18.218], [-7.62, 1.932, 18.211]]}}, {"contact_face": "(110)", "contact_strains_percent": [3.0, 2.6], "area_angstrom2": 49.0, "formula": "Al40As26In13Ni30", "electron_barrier_eV": 0.43, "hole_barrier_eV": 0.93, "interface_energy_J_per_m2": 1.19, "k_mesh": [4, 4, 1], "largest_force_eV_per_angstrom": 0.029, "relaxation_settled": true, "thickest_mixed_layer_angstrom": 0.1, "contact_atoms": 58, "contact_atoms_over_3.6_angstrom_from_the_semiconductors": 40, "structure_from_the_learned_potential": {"lattice_angstrom": [[4.156, 5.901, 0.0], [-4.156, 5.901, 0.0], [3.735, 0.318, 40.55]], "species": ["Al", "Al", "Al", "Ni", "Ni", "Al", "Ni", "Ni", "Ni", "Ni", "Al", "Ni", "Al", "Al", "Ni", "Al", "As", "As", "Ni", "Al", "As", "As", "In", "In", "Al", "Al", "As", "As", "As", "As", "In", "In", "Al", "As", "Al", "As", "As", "As", "In", "In", "Al", "As", "Al", "As", "As", "As", "In", "In", "Al", "As", "Al", "As", "As", "As", "In", "In", "Al", "Al", "As", "As", "In", "As", "As", "In", "In", "Al", "Ni", "As", "As", "Ni", "Ni", "Ni", "Al", "Al", "Ni", "Al", "Al", "Ni", "Ni", "Al", "Al", "Ni", "Ni", "Al", "Al", "Ni", "Al", "Ni", "Al", "Ni", "Al", "Ni", "Al", "Ni", "Al", "Ni", "Al", "Ni", "Al", "Ni", "Al", "Ni", "Al", "Ni", "Al", "Ni", "Al", "Ni", "Al"], "cartesian_positions_angstrom": [[2.543, 7.578, -15.317], [2.542, 4.626, -15.298], [-1.606, 4.635, -15.299], [0.452, 9.028, -15.284], [0.465, 6.14, -15.257], [-1.609, 7.586, -15.236], [-3.675, 6.165, -15.233], [0.484, 3.111, -15.208], [-1.615, 3.145, -13.399], [2.542, 6.041, -13.373], [0.518, 10.528, -13.314], [-1.622, 5.982, -13.294], [0.438, 7.668, -13.27], [0.412, 4.594, -13.253], [-1.566, 9.251, -13.186], [0.488, 1.662, -13.17], [2.408, 7.628, -11.523], [-1.591, 7.54, -11.517], [0.464, 6.123, -11.427], [2.577, 4.908, -11.302], [0.15, 4.72, -9.507], [-0.099, 10.475, -9.343], [-2.013, 3.19, -9.342], [-2.126, 8.734, -9.126], [0.083, 5.876, -7.301], [-0.087, 11.796, -7.262], [2.081, 7.346, -7.333], [-2.083, 7.091, -7.181], [0.0, 10.455, -5.194], [0.0, 4.554, -5.194], [2.078, 2.951, -5.194], [2.078, 8.852, -5.194], [4.156, 5.901, -3.117], [-2.078, 7.249, -3.117], [0.0, 5.901, -3.117], [2.078, 7.249, -3.117], [0.0, 10.455, -1.039], [0.0, 4.554, -1.039], [2.078, 2.951, -1.039], [2.078, 8.852, -1.039], [4.156, 5.901, 1.039], [-2.078, 7.249, 1.039], [0.0, 5.901, 1.039], [2.078, 7.249, 1.039], [0.0, 10.455, 3.117], [0.0, 4.554, 3.117], [2.078, 2.951, 3.117], [2.078, 8.852, 3.117], [4.156, 5.901, 5.194], [-2.078, 7.249, 5.194], [0.0, 5.901, 5.194], [2.078, 7.249, 5.194], [0.008, 10.397, 7.237], [-0.018, 4.548, 7.272], [-2.1, 8.845, 7.276], [2.088, 8.807, 7.304], [0.035, 11.761, 9.248], [-0.037, 5.928, 9.3], [-2.11, 7.376, 9.445], [2.108, 7.294, 9.463], [-0.004, 2.245, 11.306], [0.124, 10.719, 11.538], [-0.137, 4.907, 11.574], [0.05, 7.981, 11.588], [2.05, 4.896, 13.071], [-2.076, 4.898, 13.204], [0.112, 0.637, 13.366], [-2.027, 7.89, 13.494], [2.142, 7.957, 13.503], [-2.023, 6.282, 15.224], [2.129, 6.338, 15.271], [-2.015, 3.599, 15.293], [0.048, 7.877, 15.29], [0.044, 10.856, 15.337], [2.111, 3.542, 15.34], [0.048, 2.03, 15.341], [0.047, 4.952, 15.379], [0.045, 9.337, 17.25], [0.05, 3.441, 17.295], [-2.032, 7.887, 17.295], [2.125, 7.9, 17.294], [0.05, 6.471, 17.292], [0.042, 0.556, 17.313], [2.129, 4.963, 17.327], [-2.037, 4.962, 17.325], [-2.028, 3.477, 19.297], [0.046, 2.002, 19.312], [-2.036, 6.425, 19.302], [0.047, 4.958, 19.285], [2.12, 3.477, 19.299], [0.046, 7.909, 19.298], [2.129, 6.427, 19.308], [0.046, 10.842, 19.285], [0.045, 9.379, 21.294], [2.123, 7.905, 21.293], [0.046, 0.513, 21.29], [-2.032, 4.945, 21.291], [0.047, 3.486, 21.29], [-2.032, 7.903, 21.288], [0.045, 6.426, 21.291], [2.124, 4.955, 21.289], [2.117, 3.484, 23.266], [0.05, 7.906, 23.288], [2.13, 6.426, 23.283], [0.046, 10.843, 23.306], [-2.03, 3.47, 23.296], [0.041, 1.995, 23.27], [-2.036, 6.42, 23.267], [0.046, 4.966, 23.299]]}, "structure_relaxed_in_r2scan": {"lattice_angstrom": [[4.156, 5.901, 0.0], [-4.156, 5.901, 0.0], [3.736, 0.317, 40.513]], "species": ["Al", "Al", "Al", "Ni", "Ni", "Al", "Ni", "Ni", "Ni", "Ni", "Al", "Ni", "Al", "Al", "Ni", "Al", "As", "As", "Ni", "Al", "As", "As", "In", "In", "Al", "Al", "As", "As", "As", "As", "In", "In", "Al", "As", "Al", "As", "As", "As", "In", "In", "Al", "As", "Al", "As", "As", "As", "In", "In", "Al", "As", "Al", "As", "As", "As", "In", "In", "Al", "Al", "As", "As", "In", "As", "As", "In", "In", "Al", "Ni", "As", "As", "Ni", "Ni", "Ni", "Al", "Al", "Ni", "Al", "Al", "Ni", "Ni", "Al", "Al", "Ni", "Ni", "Al", "Al", "Ni", "Al", "Ni", "Al", "Ni", "Al", "Ni", "Al", "Ni", "Al", "Ni", "Al", "Ni", "Al", "Ni", "Al", "Ni", "Al", "Ni", "Al", "Ni", "Al", "Ni", "Al"], "cartesian_positions_angstrom": [[2.539, 7.574, -15.316], [2.53, 4.619, -15.287], [-1.606, 4.637, -15.284], [0.453, 9.03, -15.282], [0.45, 6.148, -15.261], [-1.618, 7.588, -15.231], [-3.684, 6.162, -15.22], [0.473, 3.109, -15.204], [-1.609, 3.115, -13.391], [2.52, 6.049, -13.375], [0.515, 10.523, -13.326], [-1.632, 5.994, -13.291], [0.437, 7.664, -13.26], [0.408, 4.598, -13.267], [-1.563, 9.239, -13.176], [0.487, 1.673, -13.176], [2.427, 7.595, -11.509], [-1.582, 7.532, -11.506], [0.468, 6.119, -11.401], [2.599, 4.93, -11.308], [0.143, 4.704, -9.494], [-0.109, 10.47, -9.334], [-2.02, 3.194, -9.365], [-2.141, 8.736, -9.133], [0.082, 5.881, -7.312], [-0.09, 11.802, -7.27], [2.076, 7.353, -7.336], [-2.085, 7.097, -7.172], [0.0, 10.455, -5.194], [0.0, 4.554, -5.194], [2.078, 2.951, -5.194], [2.078, 8.852, -5.194], [4.156, 5.901, -3.117], [-2.078, 7.249, -3.117], [0.0, 5.901, -3.117], [2.078, 7.249, -3.117], [0.0, 10.455, -1.039], [0.0, 4.554, -1.039], [2.078, 2.951, -1.039], [2.078, 8.852, -1.039], [4.156, 5.901, 1.039], [-2.078, 7.249, 1.039], [0.0, 5.901, 1.039], [2.078, 7.249, 1.039], [0.0, 10.455, 3.117], [0.0, 4.554, 3.117], [2.078, 2.951, 3.117], [2.078, 8.852, 3.117], [4.156, 5.901, 5.194], [-2.078, 7.249, 5.194], [0.0, 5.901, 5.194], [2.078, 7.249, 5.194], [0.007, 10.383, 7.22], [-0.014, 4.566, 7.272], [-2.109, 8.838, 7.296], [2.101, 8.804, 7.32], [0.029, 11.752, 9.243], [-0.029, 5.947, 9.328], [-2.126, 7.358, 9.453], [2.125, 7.288, 9.468], [0.008, 2.25, 11.334], [0.13, 10.72, 11.529], [-0.135, 4.906, 11.58], [0.057, 7.995, 11.601], [2.064, 4.88, 13.064], [-2.085, 4.894, 13.193], [0.094, 0.624, 13.376], [-2.027, 7.868, 13.485], [2.146, 7.966, 13.502], [-2.04, 6.286, 15.217], [2.135, 6.342, 15.26], [-2.004, 3.607, 15.276], [0.051, 7.882, 15.297], [0.04, 10.836, 15.352], [2.105, 3.522, 15.319], [0.043, 2.035, 15.343], [0.048, 4.962, 15.386], [0.035, 9.321, 17.268], [0.049, 3.45, 17.301], [-2.035, 7.884, 17.295], [2.124, 7.901, 17.29], [0.054, 6.474, 17.302], [0.036, 0.553, 17.3], [2.132, 4.961, 17.31], [-2.043, 4.959, 17.313], [-2.022, 3.477, 19.278], [0.046, 1.998, 19.301], [-2.043, 6.416, 19.285], [0.044, 4.96, 19.277], [2.117, 3.483, 19.277], [0.044, 7.908, 19.304], [2.13, 6.419, 19.296], [0.046, 10.834, 19.269], [0.038, 9.378, 21.288], [2.12, 7.906, 21.276], [0.044, 0.515, 21.264], [-2.032, 4.938, 21.275], [0.053, 3.481, 21.272], [-2.03, 7.899, 21.269], [0.047, 6.428, 21.284], [2.123, 4.952, 21.273], [2.107, 3.492, 23.246], [0.045, 7.905, 23.258], [2.135, 6.426, 23.263], [0.046, 10.842, 23.284], [-2.036, 3.465, 23.274], [0.04, 1.992, 23.238], [-2.037, 6.412, 23.246], [0.04, 4.965, 23.276]]}}, {"contact_face": "(100)", "contact_strains_percent": [2.6, -2.8], "area_angstrom2": 98.1, "formula": "Al76As54In24Ni60", "electron_barrier_eV": 0.36, "hole_barrier_eV": 1.0, "interface_energy_J_per_m2": 1.28, "k_mesh": [4, 2, 1], "largest_force_eV_per_angstrom": 0.038, "relaxation_settled": true, "thickest_mixed_layer_angstrom": 0.0, "contact_atoms": 108, "contact_atoms_over_3.6_angstrom_from_the_semiconductors": 66, "structure_from_the_learned_potential": {"lattice_angstrom": [[8.311, 0.0, 0.0], [0.0, 11.803, 0.0], [1.743, -1.545, 39.663]], "species": ["Ni", "Ni", "Ni", "Ni", "Ni", "Ni", "Ni", "Ni", "Ni", "Ni", "Ni", "Ni", "Al", "Al", "Al", "Al", "Al", "Al", "Al", "Al", "Al", "Al", "Al", "Al", "Ni", "Ni", "Ni", "Ni", "Ni", "Ni", "Ni", "Ni", "Ni", "Ni", "Ni", "Ni", "As", "As", "Al", "Al", "As", "As", "Al", "Al", "As", "As", "As", "As", "In", "In", "As", "As", "In", "In", "Al", "Al", "Al", "Al", "As", "As", "As", "As", "As", "As", "As", "As", "In", "In", "In", "In", "Al", "As", "Al", "As", "Al", "As", "Al", "As", "As", "As", "As", "As", "In", "In", "In", "In", "Al", "As", "Al", "As", "Al", "As", "Al", "As", "As", "As", "As", "As", "In", "In", "In", "In", "Al", "As", "Al", "As", "Al", "As", "Al", "As", "As", "As", "As", "As", "In", "In", "In", "In", "Al", "Al", "Al", "Al", "As", "As", "As", "As", "As", "As", "As", "As", "In", "In", "In", "In", "Al", "Al", "Al", "Al", "As", "As", "As", "As", "Ni", "Ni", "Ni", "Ni", "Ni", "Ni", "Ni", "Ni", "Ni", "Ni", "Ni", "Ni", "Al", "Al", "Al", "Al", "Al", "Al", "Al", "Al", "Al", "Al", "Al", "Al", "Ni", "Ni", "Ni", "Ni", "Ni", "Ni", "Ni", "Ni", "Ni", "Ni", "Ni", "Ni", "Al", "Al", "Al", "Al", "Al", "Al", "Al", "Al", "Al", "Al", "Al", "Al", "Ni", "Ni", "Ni", "Ni", "Ni", "Ni", "Ni", "Ni", "Ni", "Ni", "Ni", "Ni", "Al", "Al", "Al", "Al", "Al", "Al", "Al", "Al", "Al", "Al", "Al", "Al"], "cartesian_positions_angstrom": [[1.379, 9.056, -16.031], [5.534, 9.056, -16.031], [7.495, 11.051, -16.025], [3.339, 11.051, -16.025], [3.55, 7.09, -16.008], [7.706, 7.09, -16.008], [1.456, 5.13, -15.98], [5.612, 5.13, -15.98], [5.439, 1.218, -15.982], [1.283, 1.218, -15.982], [3.469, 3.189, -15.942], [7.624, 3.189, -15.942], [5.632, 7.082, -14.595], [1.476, 7.082, -14.595], [1.237, 11.038, -14.603], [5.393, 11.038, -14.603], [7.595, 9.071, -14.578], [3.439, 9.072, -14.578], [3.35, 1.193, -14.566], [7.505, 1.193, -14.566], [1.388, 3.203, -14.552], [5.543, 3.203, -14.552], [7.744, 5.151, -14.512], [3.588, 5.151, -14.512], [1.345, 9.06, -13.27], [5.5, 9.06, -13.27], [3.243, 11.022, -13.195], [7.399, 11.022, -13.195], [7.732, 7.15, -13.099], [3.576, 7.15, -13.099], [1.23, 1.204, -13.073], [5.386, 1.204, -13.073], [3.406, 3.086, -13.029], [7.562, 3.086, -13.029], [5.918, 5.265, -12.926], [1.762, 5.266, -12.926], [1.361, 3.232, -11.832], [5.517, 3.233, -11.831], [1.102, 10.877, -11.756], [5.258, 10.877, -11.756], [1.551, 7.37, -11.71], [5.706, 7.37, -11.71], [7.947, 5.293, -11.599], [3.791, 5.293, -11.599], [7.424, 0.955, -11.626], [3.268, 0.955, -11.626], [0.295, 10.332, -9.417], [4.45, 10.332, -9.417], [6.502, 8.682, -9.401], [2.346, 8.682, -9.401], [8.025, 4.687, -9.209], [3.869, 4.687, -9.209], [1.799, 3.084, -9.171], [5.954, 3.084, -9.171], [4.236, 11.719, -7.34], [0.08, 11.719, -7.339], [8.249, 5.968, -7.176], [4.093, 5.968, -7.176], [2.125, 1.287, -7.323], [6.28, 1.287, -7.323], [6.199, 7.254, -7.239], [2.043, 7.254, -7.239], [8.311, 10.455, -5.194], [8.311, 4.554, -5.194], [4.156, 10.455, -5.194], [4.156, 4.554, -5.194], [6.233, 8.852, -5.194], [6.233, 2.951, -5.194], [2.078, 8.852, -5.194], [2.078, 2.951, -5.194], [8.311, 0.0, -3.117], [6.233, 7.249, -3.117], [8.311, 5.901, -3.117], [6.233, 1.348, -3.117], [4.156, 0.0, -3.117], [2.078, 7.249, -3.117], [4.156, 5.901, -3.117], [2.078, 1.348, -3.117], [8.311, 10.455, -1.039], [8.311, 4.554, -1.039], [4.156, 10.455, -1.039], [4.156, 4.554, -1.039], [6.233, 8.852, -1.039], [6.233, 2.951, -1.039], [2.078, 8.852, -1.039], [2.078, 2.951, -1.039], [8.311, 0.0, 1.039], [6.233, 7.249, 1.039], [8.311, 5.901, 1.039], [6.233, 1.348, 1.039], [4.156, 0.0, 1.039], [2.078, 7.249, 1.039], [4.156, 5.901, 1.039], [2.078, 1.348, 1.039], [8.311, 10.455, 3.117], [8.311, 4.554, 3.117], [4.156, 10.455, 3.117], [4.156, 4.554, 3.117], [6.233, 8.852, 3.117], [6.233, 2.951, 3.117], [2.078, 8.852, 3.117], [2.078, 2.951, 3.117], [8.311, 0.0, 5.194], [6.233, 7.249, 5.194], [8.311, 5.901, 5.194], [6.233, 1.348, 5.194], [4.156, 0.0, 5.194], [2.078, 7.249, 5.194], [4.156, 5.901, 5.194], [2.078, 1.348, 5.194], [4.142, 10.448, 7.269], [4.166, 4.546, 7.268], [8.298, 10.448, 7.268], [0.011, 4.546, 7.268], [2.065, 8.851, 7.27], [6.221, 8.851, 7.27], [6.24, 2.949, 7.271], [2.085, 2.949, 7.271], [8.291, 11.798, 9.323], [4.166, 5.896, 9.322], [0.01, 5.896, 9.322], [4.136, 11.799, 9.323], [6.256, 7.229, 9.361], [2.101, 7.229, 9.361], [2.045, 1.329, 9.364], [6.202, 1.329, 9.364], [8.23, 4.588, 11.406], [4.231, 10.488, 11.405], [4.074, 4.588, 11.406], [0.075, 10.488, 11.405], [6.278, 8.844, 11.419], [2.122, 8.843, 11.419], [6.179, 2.945, 11.421], [2.024, 2.945, 11.421], [0.695, 11.33, 13.662], [7.608, 5.434, 13.663], [4.851, 11.33, 13.662], [3.453, 5.434, 13.663], [2.934, 1.716, 13.697], [7.09, 1.716, 13.697], [5.367, 7.619, 13.698], [1.211, 7.619, 13.698], [3.269, 7.5, 15.012], [7.425, 7.5, 15.012], [1.333, 5.611, 15.018], [0.875, 1.595, 15.012], [2.812, 11.506, 15.016], [5.489, 5.611, 15.018], [5.03, 1.595, 15.012], [6.967, 11.506, 15.016], [7.314, 3.568, 15.151], [3.158, 3.568, 15.151], [0.987, 9.467, 15.152], [5.142, 9.467, 15.152], [5.232, 3.616, 16.416], [3.068, 9.514, 16.422], [1.076, 3.617, 16.416], [7.224, 9.514, 16.422], [7.435, 5.566, 16.488], [3.279, 5.566, 16.488], [0.866, 11.462, 16.486], [5.022, 11.462, 16.486], [3.005, 1.605, 16.52], [7.16, 1.605, 16.52], [1.136, 7.509, 16.528], [5.292, 7.509, 16.528], [5.109, 1.635, 17.908], [0.953, 1.635, 17.908], [7.346, 7.539, 17.923], [3.191, 7.539, 17.923], [3.156, 3.593, 17.917], [7.312, 3.593, 17.917], [0.991, 9.494, 17.927], [5.147, 9.494, 17.927], [2.982, 11.456, 17.936], [5.321, 5.559, 17.939], [7.138, 11.456, 17.936], [1.165, 5.559, 17.939], [1.078, 7.53, 19.374], [5.234, 7.53, 19.374], [3.07, 9.495, 19.361], [0.946, 11.469, 19.357], [7.226, 9.495, 19.361], [5.101, 11.469, 19.357], [3.068, 1.626, 19.359], [1.074, 3.589, 19.348], [7.223, 1.626, 19.359], [5.23, 3.589, 19.348], [3.203, 5.564, 19.357], [7.358, 5.564, 19.357], [0.976, 9.505, 20.797], [5.132, 9.505, 20.797], [3.029, 11.472, 20.792], [1.007, 1.631, 20.791], [7.184, 11.472, 20.792], [5.162, 1.631, 20.791], [3.167, 3.586, 20.778], [1.125, 5.55, 20.788], [7.322, 3.586, 20.778], [5.281, 5.55, 20.788], [3.144, 7.527, 20.808], [7.299, 7.527, 20.808], [1.05, 7.521, 22.222], [5.206, 7.521, 22.222], [3.044, 9.507, 22.223], [0.966, 11.483, 22.231], [7.199, 9.507, 22.223], [5.121, 11.483, 22.231], [3.107, 1.631, 22.233], [1.093, 3.584, 22.233], [7.262, 1.631, 22.233], [5.249, 3.584, 22.233], [3.191, 5.543, 22.215], [7.346, 5.543, 22.215]]}, "structure_relaxed_in_r2scan": {"lattice_angstrom": [[8.311, 0.0, 0.0], [0.0, 11.803, 0.0], [1.738, -1.554, 39.678]], "species": ["Ni", "Ni", "Ni", "Ni", "Ni", "Ni", "Ni", "Ni", "Ni", "Ni", "Ni", "Ni", "Al", "Al", "Al", "Al", "Al", "Al", "Al", "Al", "Al", "Al", "Al", "Al", "Ni", "Ni", "Ni", "Ni", "Ni", "Ni", "Ni", "Ni", "Ni", "Ni", "Ni", "Ni", "As", "As", "Al", "Al", "As", "As", "Al", "Al", "As", "As", "As", "As", "In", "In", "As", "As", "In", "In", "Al", "Al", "Al", "Al", "As", "As", "As", "As", "As", "As", "As", "As", "In", "In", "In", "In", "Al", "As", "Al", "As", "Al", "As", "Al", "As", "As", "As", "As", "As", "In", "In", "In", "In", "Al", "As", "Al", "As", "Al", "As", "Al", "As", "As", "As", "As", "As", "In", "In", "In", "In", "Al", "As", "Al", "As", "Al", "As", "Al", "As", "As", "As", "As", "As", "In", "In", "In", "In", "Al", "Al", "Al", "Al", "As", "As", "As", "As", "As", "As", "As", "As", "In", "In", "In", "In", "Al", "Al", "Al", "Al", "As", "As", "As", "As", "Ni", "Ni", "Ni", "Ni", "Ni", "Ni", "Ni", "Ni", "Ni", "Ni", "Ni", "Ni", "Al", "Al", "Al", "Al", "Al", "Al", "Al", "Al", "Al", "Al", "Al", "Al", "Ni", "Ni", "Ni", "Ni", "Ni", "Ni", "Ni", "Ni", "Ni", "Ni", "Ni", "Ni", "Al", "Al", "Al", "Al", "Al", "Al", "Al", "Al", "Al", "Al", "Al", "Al", "Ni", "Ni", "Ni", "Ni", "Ni", "Ni", "Ni", "Ni", "Ni", "Ni", "Ni", "Ni", "Al", "Al", "Al", "Al", "Al", "Al", "Al", "Al", "Al", "Al", "Al", "Al"], "cartesian_positions_angstrom": [[1.369, 9.054, -16.019], [5.524, 9.054, -16.019], [7.502, 11.063, -16.016], [3.346, 11.063, -16.016], [3.537, 7.107, -15.992], [7.692, 7.107, -15.992], [1.465, 5.145, -15.976], [5.62, 5.145, -15.976], [5.444, 1.23, -15.975], [1.289, 1.23, -15.975], [3.465, 3.199, -15.927], [7.621, 3.199, -15.927], [5.622, 7.091, -14.573], [1.466, 7.091, -14.573], [1.249, 11.041, -14.604], [5.404, 11.041, -14.604], [7.588, 9.087, -14.577], [3.432, 9.087, -14.577], [3.343, 1.203, -14.562], [7.499, 1.203, -14.562], [1.387, 3.215, -14.55], [5.543, 3.215, -14.55], [7.745, 5.166, -14.522], [3.589, 5.166, -14.522], [1.332, 9.072, -13.252], [5.487, 9.072, -13.252], [3.276, 11.021, -13.198], [7.432, 11.021, -13.198], [7.7, 7.182, -13.101], [3.544, 7.182, -13.101], [1.2, 1.223, -13.085], [5.356, 1.223, -13.085], [3.409, 3.119, -13.037], [7.565, 3.119, -13.037], [5.954, 5.261, -12.915], [1.799, 5.261, -12.915], [1.356, 3.232, -11.841], [5.511, 3.232, -11.841], [1.109, 10.926, -11.764], [5.265, 10.926, -11.764], [1.509, 7.328, -11.72], [5.665, 7.328, -11.72], [7.967, 5.299, -11.596], [3.811, 5.299, -11.596], [7.379, 0.945, -11.619], [3.223, 0.945, -11.619], [0.283, 10.329, -9.436], [4.438, 10.329, -9.436], [6.495, 8.669, -9.448], [2.339, 8.669, -9.448], [8.028, 4.673, -9.197], [3.873, 4.673, -9.197], [1.81, 3.069, -9.188], [5.966, 3.069, -9.188], [4.233, 11.712, -7.352], [0.077, 11.713, -7.352], [8.257, 5.976, -7.186], [4.101, 5.976, -7.186], [2.122, 1.289, -7.31], [6.278, 1.289, -7.31], [6.203, 7.27, -7.243], [2.047, 7.27, -7.243], [8.311, 10.455, -5.194], [8.311, 4.554, -5.194], [4.156, 10.455, -5.194], [4.156, 4.554, -5.194], [6.233, 8.852, -5.194], [6.233, 2.951, -5.194], [2.078, 8.852, -5.194], [2.078, 2.951, -5.194], [8.311, 0.0, -3.117], [6.233, 7.249, -3.117], [8.311, 5.901, -3.117], [6.233, 1.348, -3.117], [4.156, 0.0, -3.117], [2.078, 7.249, -3.117], [4.156, 5.901, -3.117], [2.078, 1.348, -3.117], [8.311, 10.455, -1.039], [8.311, 4.554, -1.039], [4.156, 10.455, -1.039], [4.156, 4.554, -1.039], [6.233, 8.852, -1.039], [6.233, 2.951, -1.039], [2.078, 8.852, -1.039], [2.078, 2.951, -1.039], [8.311, 0.0, 1.039], [6.233, 7.249, 1.039], [8.311, 5.901, 1.039], [6.233, 1.348, 1.039], [4.156, 0.0, 1.039], [2.078, 7.249, 1.039], [4.156, 5.901, 1.039], [2.078, 1.348, 1.039], [8.311, 10.455, 3.117], [8.311, 4.554, 3.117], [4.156, 10.455, 3.117], [4.156, 4.554, 3.117], [6.233, 8.852, 3.117], [6.233, 2.951, 3.117], [2.078, 8.852, 3.117], [2.078, 2.951, 3.117], [8.311, 0.0, 5.194], [6.233, 7.249, 5.194], [8.311, 5.901, 5.194], [6.233, 1.348, 5.194], [4.156, 0.0, 5.194], [2.078, 7.249, 5.194], [4.156, 5.901, 5.194], [2.078, 1.348, 5.194], [4.144, 10.443, 7.261], [4.164, 4.54, 7.26], [8.3, 10.443, 7.261], [0.008, 4.54, 7.26], [2.069, 8.844, 7.285], [6.224, 8.844, 7.285], [6.239, 2.94, 7.287], [2.083, 2.941, 7.287], [8.299, 11.788, 9.338], [4.165, 5.888, 9.334], [0.009, 5.888, 9.334], [4.143, 11.788, 9.338], [6.254, 7.229, 9.36], [2.098, 7.229, 9.36], [2.054, 1.328, 9.366], [6.209, 1.328, 9.366], [8.233, 4.57, 11.409], [4.232, 10.466, 11.41], [4.077, 4.57, 11.409], [0.076, 10.466, 11.41], [6.284, 8.826, 11.447], [2.129, 8.826, 11.447], [6.181, 2.932, 11.448], [2.025, 2.932, 11.448], [0.666, 11.334, 13.666], [7.639, 5.43, 13.669], [4.822, 11.334, 13.666], [3.484, 5.43, 13.669], [2.941, 1.712, 13.704], [7.097, 1.712, 13.704], [5.365, 7.606, 13.7], [1.209, 7.606, 13.7], [3.282, 7.512, 14.994], [7.437, 7.512, 14.994], [1.365, 5.616, 15.01], [0.865, 1.608, 14.998], [2.785, 11.519, 15.007], [5.521, 5.616, 15.01], [5.021, 1.608, 14.998], [6.94, 11.519, 15.007], [7.298, 3.573, 15.156], [3.142, 3.573, 15.156], [1.002, 9.473, 15.147], [5.158, 9.473, 15.147], [5.223, 3.621, 16.414], [3.077, 9.521, 16.409], [1.067, 3.621, 16.414], [7.233, 9.521, 16.409], [7.44, 5.572, 16.484], [3.285, 5.572, 16.484], [0.862, 11.466, 16.48], [5.018, 11.466, 16.48], [3.002, 1.613, 16.503], [7.157, 1.613, 16.503], [1.143, 7.519, 16.502], [5.298, 7.519, 16.502], [5.11, 1.635, 17.893], [0.954, 1.635, 17.893], [7.343, 7.545, 17.898], [3.187, 7.545, 17.898], [3.153, 3.594, 17.908], [7.308, 3.594, 17.908], [0.993, 9.496, 17.907], [5.149, 9.496, 17.907], [2.981, 11.463, 17.906], [5.322, 5.57, 17.908], [7.137, 11.463, 17.906], [1.167, 5.57, 17.908], [1.074, 7.536, 19.363], [5.23, 7.536, 19.363], [3.074, 9.502, 19.346], [0.952, 11.462, 19.348], [7.23, 9.502, 19.346], [5.107, 11.462, 19.348], [3.068, 1.627, 19.354], [1.071, 3.601, 19.335], [7.224, 1.627, 19.354], [5.226, 3.601, 19.335], [3.195, 5.57, 19.345], [7.351, 5.57, 19.345], [0.98, 9.507, 20.798], [5.136, 9.507, 20.798], [3.039, 11.48, 20.798], [1.008, 1.625, 20.777], [7.195, 11.48, 20.798], [5.164, 1.625, 20.777], [3.159, 3.595, 20.762], [1.109, 5.562, 20.791], [7.315, 3.595, 20.762], [5.265, 5.562, 20.791], [3.134, 7.525, 20.808], [7.29, 7.525, 20.808], [1.042, 7.528, 22.235], [5.197, 7.528, 22.235], [3.049, 9.504, 22.233], [0.97, 11.49, 22.244], [7.204, 9.504, 22.233], [5.126, 11.49, 22.244], [3.106, 1.641, 22.246], [1.088, 3.582, 22.238], [7.262, 1.641, 22.246], [5.243, 3.582, 22.238], [3.177, 5.54, 22.225], [7.333, 5.54, 22.225]]}}, {"contact_face": "(110)", "contact_strains_percent": [3.0, 2.6], "area_angstrom2": 73.6, "formula": "Al60As39In21Ni42", "electron_barrier_eV": 0.35, "hole_barrier_eV": 1.01, "interface_energy_J_per_m2": 1.35, "k_mesh": [4, 4, 1], "largest_force_eV_per_angstrom": 0.042, "relaxation_settled": true, "thickest_mixed_layer_angstrom": 0.0, "contact_atoms": 84, "contact_atoms_over_3.6_angstrom_from_the_semiconductors": 60, "structure_from_the_learned_potential": {"lattice_angstrom": [[4.156, 5.901, 0.0], [-8.311, 5.901, 0.0], [0.982, 2.246, 41.401]], "species": ["Al", "Ni", "Ni", "Al", "Ni", "Al", "Ni", "Ni", "Al", "Al", "Al", "Ni", "Ni", "Ni", "Al", "Al", "Al", "Al", "Ni", "Ni", "Ni", "Al", "Al", "Ni", "As", "As", "In", "As", "In", "In", "Al", "As", "Al", "Al", "As", "As", "As", "As", "As", "In", "In", "In", "Al", "Al", "Al", "As", "As", "As", "As", "As", "As", "In", "In", "In", "Al", "As", "Al", "As", "Al", "As", "As", "As", "As", "In", "In", "In", "Al", "As", "Al", "As", "Al", "As", "As", "As", "As", "In", "In", "In", "Al", "As", "Al", "As", "Al", "As", "As", "As", "As", "In", "In", "In", "Al", "As", "Al", "As", "Al", "As", "As", "In", "In", "As", "In", "As", "Al", "Al", "Ni", "Ni", "Ni", "Al", "Ni", "Al", "Ni", "Al", "Al", "Ni", "Ni", "Ni", "Al", "Al", "Al", "Ni", "Al", "Al", "Ni", "Al", "Ni", "Ni", "Ni", "Al", "Ni", "Al", "Ni", "Al", "Ni", "Al", "Ni", "Al", "Ni", "Al", "Ni", "Al", "Ni", "Al", "Ni", "Al", "Ni", "Al", "Ni", "Al", "Ni", "Al", "Ni", "Al", "Ni", "Al", "Ni", "Al", "Ni", "Al", "Ni", "Al", "Ni", "Al"], "cartesian_positions_angstrom": [[-0.881, 8.004, -17.803], [-3.0, 9.472, -17.776], [1.142, 6.474, -17.762], [-2.285, 3.066, -17.756], [-5.787, 8.484, -17.751], [3.213, 5.015, -17.724], [-4.339, 4.544, -17.731], [-0.227, 1.564, -17.727], [-3.712, 6.992, -17.72], [0.46, 4.05, -17.717], [-6.443, 6.021, -17.693], [-1.576, 5.56, -17.69], [-2.227, 7.56, -15.892], [0.492, 8.459, -15.862], [-1.606, 10.026, -15.832], [-4.322, 8.93, -15.815], [1.137, 1.986, -15.796], [2.513, 6.969, -15.787], [-0.946, 3.525, -15.776], [-3.775, 11.399, -15.737], [1.821, 4.497, -15.743], [-2.957, 5.12, -15.74], [-0.221, 6.092, -15.653], [-5.053, 6.541, -15.626], [0.129, 4.493, -13.664], [-4.296, 4.801, -13.558], [-2.257, 2.927, -13.608], [-3.913, 10.484, -13.535], [-1.981, 8.469, -13.541], [-5.952, 8.756, -13.433], [0.036, 5.816, -11.486], [2.063, 7.255, -11.512], [-4.154, 11.822, -11.463], [-4.178, 5.933, -11.356], [-2.026, 7.159, -11.343], [-6.24, 7.268, -11.342], [-4.15, 10.477, -9.379], [0.005, 4.538, -9.371], [-4.136, 4.534, -9.34], [-2.069, 2.925, -9.373], [-2.072, 8.874, -9.325], [-6.222, 8.883, -9.28], [-0.003, 5.896, -7.275], [-4.152, 11.8, -7.266], [-4.147, 5.894, -7.258], [2.08, 7.24, -7.289], [-2.078, 7.246, -7.278], [-6.224, 7.234, -7.26], [-4.156, 4.554, -5.194], [-4.156, 10.455, -5.194], [0.0, 4.554, -5.194], [-2.078, 8.852, -5.194], [2.078, 2.951, -5.194], [-2.078, 2.951, -5.194], [-4.156, 5.901, -3.117], [-2.078, 7.249, -3.117], [4.156, 5.901, -3.117], [-6.233, 7.249, -3.117], [0.0, 5.901, -3.117], [2.078, 7.249, -3.117], [-4.156, 4.554, -1.039], [-4.156, 10.455, -1.039], [0.0, 4.554, -1.039], [-2.078, 8.852, -1.039], [2.078, 2.951, -1.039], [-2.078, 2.951, -1.039], [-4.156, 5.901, 1.039], [-2.078, 7.249, 1.039], [4.156, 5.901, 1.039], [-6.233, 7.249, 1.039], [0.0, 5.901, 1.039], [2.078, 7.249, 1.039], [-4.156, 4.554, 3.117], [-4.156, 10.455, 3.117], [0.0, 4.554, 3.117], [-2.078, 8.852, 3.117], [-6.233, 8.852, 3.117], [-2.078, 2.951, 3.117], [-4.156, 5.901, 5.194], [-2.078, 7.249, 5.194], [4.156, 5.901, 5.194], [-6.233, 7.249, 5.194], [0.0, 5.901, 5.194], [2.078, 7.249, 5.194], [-4.143, 10.425, 7.237], [-0.003, 4.568, 7.302], [-4.176, 4.56, 7.315], [-2.094, 3.0, 7.216], [-6.237, 8.866, 7.253], [-2.073, 8.82, 7.29], [-4.183, 11.834, 9.227], [2.051, 7.257, 9.259], [-0.015, 5.904, 9.387], [-6.216, 7.203, 9.313], [-4.161, 5.84, 9.441], [-2.102, 7.232, 9.421], [-4.284, 10.576, 11.323], [-1.891, 2.737, 11.433], [-2.275, 8.877, 11.445], [0.115, 4.617, 11.511], [-6.17, 8.565, 11.501], [-4.102, 4.551, 11.664], [-3.4, 11.331, 13.581], [-4.768, 6.313, 13.596], [0.045, 5.756, 13.66], [-4.122, 8.722, 13.669], [-1.293, 9.699, 13.711], [-2.033, 7.218, 13.719], [2.786, 6.915, 13.699], [2.129, 4.418, 13.734], [-2.734, 4.804, 13.739], [0.717, 8.201, 13.758], [-0.56, 3.332, 13.809], [-6.77, 7.794, 13.842], [-6.152, 5.799, 15.609], [-4.743, 10.758, 15.612], [-2.716, 9.246, 15.634], [-1.321, 5.307, 15.671], [1.452, 6.309, 15.665], [-0.648, 7.743, 15.675], [0.05, 1.382, 15.678], [-4.104, 4.335, 15.682], [-3.415, 6.774, 15.691], [-5.421, 8.287, 15.715], [-2.048, 2.9, 15.726], [0.796, 3.838, 15.727], [-2.711, 4.814, 17.676], [-2.018, 7.275, 17.669], [-6.86, 7.791, 17.676], [2.176, 4.35, 17.676], [-1.346, 9.75, 17.666], [-4.795, 6.296, 17.672], [0.079, 5.807, 17.661], [0.741, 8.264, 17.681], [2.839, 6.803, 17.668], [-0.624, 3.355, 17.689], [-4.065, 8.76, 17.678], [-3.392, 11.228, 17.654], [-2.016, 2.862, 19.672], [-1.308, 5.318, 19.661], [-6.175, 5.817, 19.663], [-5.468, 8.268, 19.673], [-0.633, 7.776, 19.667], [-4.101, 4.333, 19.666], [0.771, 3.842, 19.676], [1.452, 6.302, 19.666], [-4.78, 10.732, 19.669], [0.067, 1.387, 19.675], [-3.389, 6.785, 19.666], [-2.708, 9.252, 19.675], [2.819, 6.796, 21.67], [-0.626, 3.34, 21.666], [-1.331, 9.748, 21.664], [-4.771, 6.31, 21.658], [0.07, 5.807, 21.664], [0.748, 8.265, 21.656], [-6.85, 7.765, 21.684], [2.141, 4.325, 21.67], [-4.086, 8.753, 21.692], [-3.408, 11.218, 21.661], [-2.686, 4.836, 21.639], [-1.996, 7.293, 21.671]]}, "structure_relaxed_in_r2scan": {"lattice_angstrom": [[4.156, 5.901, 0.0], [-8.311, 5.901, 0.0], [0.978, 2.246, 41.39]], "species": ["Al", "Ni", "Ni", "Al", "Ni", "Al", "Ni", "Ni", "Al", "Al", "Al", "Ni", "Ni", "Ni", "Al", "Al", "Al", "Al", "Ni", "Ni", "Ni", "Al", "Al", "Ni", "As", "As", "In", "As", "In", "In", "Al", "As", "Al", "Al", "As", "As", "As", "As", "As", "In", "In", "In", "Al", "Al", "Al", "As", "As", "As", "As", "As", "As", "In", "In", "In", "Al", "As", "Al", "As", "Al", "As", "As", "As", "As", "In", "In", "In", "Al", "As", "Al", "As", "Al", "As", "As", "As", "As", "In", "In", "In", "Al", "As", "Al", "As", "Al", "As", "As", "As", "As", "In", "In", "In", "Al", "As", "Al", "As", "Al", "As", "As", "In", "In", "As", "In", "As", "Al", "Al", "Ni", "Ni", "Ni", "Al", "Ni", "Al", "Ni", "Al", "Al", "Ni", "Ni", "Ni", "Al", "Al", "Al", "Ni", "Al", "Al", "Ni", "Al", "Ni", "Ni", "Ni", "Al", "Ni", "Al", "Ni", "Al", "Ni", "Al", "Ni", "Al", "Ni", "Al", "Ni", "Al", "Ni", "Al", "Ni", "Al", "Ni", "Al", "Ni", "Al", "Ni", "Al", "Ni", "Al", "Ni", "Al", "Ni", "Al", "Ni", "Al", "Ni", "Al", "Ni", "Al"], "cartesian_positions_angstrom": [[-0.887, 7.998, -17.792], [-3.005, 9.457, -17.77], [1.152, 6.473, -17.734], [-2.268, 3.061, -17.753], [-5.802, 8.516, -17.781], [3.223, 5.015, -17.721], [-4.326, 4.518, -17.738], [-0.217, 1.551, -17.713], [-3.734, 6.983, -17.701], [0.454, 4.046, -17.721], [-6.432, 6.014, -17.68], [-1.589, 5.563, -17.688], [-2.247, 7.549, -15.878], [0.493, 8.445, -15.878], [-1.6, 10.002, -15.862], [-4.343, 8.909, -15.82], [1.174, 1.971, -15.808], [2.528, 6.966, -15.771], [-0.926, 3.527, -15.767], [-3.77, 11.385, -15.715], [1.821, 4.481, -15.753], [-2.964, 5.091, -15.753], [-0.23, 6.09, -15.666], [-5.012, 6.493, -15.58], [0.12, 4.521, -13.655], [-4.314, 4.79, -13.536], [-2.265, 2.951, -13.619], [-3.93, 10.473, -13.506], [-1.986, 8.515, -13.535], [-5.99, 8.766, -13.435], [0.036, 5.835, -11.498], [2.06, 7.272, -11.512], [-4.162, 11.831, -11.467], [-4.18, 5.937, -11.367], [-2.034, 7.163, -11.345], [-6.244, 7.27, -11.331], [-4.151, 10.485, -9.37], [0.001, 4.553, -9.368], [-4.14, 4.544, -9.33], [-2.07, 2.931, -9.388], [-2.073, 8.875, -9.348], [-6.227, 8.891, -9.294], [-0.004, 5.904, -7.284], [-4.152, 11.805, -7.275], [-4.148, 5.902, -7.265], [2.08, 7.252, -7.286], [-2.079, 7.26, -7.275], [-6.226, 7.247, -7.257], [-4.156, 4.554, -5.194], [-4.156, 10.455, -5.194], [0.0, 4.554, -5.194], [-2.078, 8.852, -5.194], [2.078, 2.951, -5.194], [-2.078, 2.951, -5.194], [-4.156, 5.901, -3.117], [-2.078, 7.249, -3.117], [4.156, 5.901, -3.117], [-6.233, 7.249, -3.117], [0.0, 5.901, -3.117], [2.078, 7.249, -3.117], [-4.156, 4.554, -1.039], [-4.156, 10.455, -1.039], [0.0, 4.554, -1.039], [-2.078, 8.852, -1.039], [2.078, 2.951, -1.039], [-2.078, 2.951, -1.039], [-4.156, 5.901, 1.039], [-2.078, 7.249, 1.039], [4.156, 5.901, 1.039], [-6.233, 7.249, 1.039], [0.0, 5.901, 1.039], [2.078, 7.249, 1.039], [-4.156, 4.554, 3.117], [-4.156, 10.455, 3.117], [0.0, 4.554, 3.117], [-2.078, 8.852, 3.117], [-6.233, 8.852, 3.117], [-2.078, 2.951, 3.117], [-4.156, 5.901, 5.194], [-2.078, 7.249, 5.194], [4.156, 5.901, 5.194], [-6.233, 7.249, 5.194], [0.0, 5.901, 5.194], [2.078, 7.249, 5.194], [-4.134, 10.42, 7.22], [0.007, 4.56, 7.282], [-4.169, 4.564, 7.309], [-2.088, 2.994, 7.235], [-6.226, 8.852, 7.278], [-2.062, 8.813, 7.308], [-4.158, 11.813, 9.236], [2.075, 7.225, 9.238], [-0.0, 5.887, 9.387], [-6.203, 7.193, 9.319], [-4.142, 5.837, 9.462], [-2.08, 7.219, 9.409], [-4.223, 10.529, 11.294], [-1.879, 2.676, 11.439], [-2.22, 8.852, 11.453], [0.131, 4.582, 11.485], [-6.15, 8.586, 11.506], [-4.052, 4.541, 11.665], [-3.442, 11.354, 13.576], [-4.789, 6.332, 13.615], [0.052, 5.758, 13.639], [-4.151, 8.741, 13.694], [-1.284, 9.745, 13.706], [-2.031, 7.232, 13.722], [2.774, 6.953, 13.706], [2.128, 4.435, 13.749], [-2.771, 4.825, 13.778], [0.706, 8.226, 13.768], [-0.585, 3.357, 13.818], [-6.794, 7.802, 13.845], [-6.185, 5.828, 15.616], [-4.747, 10.758, 15.613], [-2.718, 9.261, 15.631], [-1.318, 5.326, 15.666], [1.44, 6.318, 15.657], [-0.653, 7.756, 15.684], [0.03, 1.395, 15.671], [-4.132, 4.346, 15.702], [-3.418, 6.787, 15.675], [-5.426, 8.301, 15.712], [-2.071, 2.922, 15.732], [0.794, 3.851, 15.719], [-2.71, 4.825, 17.665], [-2.019, 7.286, 17.666], [-6.87, 7.794, 17.654], [2.176, 4.354, 17.666], [-1.365, 9.767, 17.679], [-4.8, 6.296, 17.667], [0.077, 5.815, 17.656], [0.726, 8.276, 17.689], [2.826, 6.809, 17.664], [-0.631, 3.362, 17.68], [-4.066, 8.741, 17.684], [-3.405, 11.226, 17.652], [-2.008, 2.855, 19.68], [-1.308, 5.32, 19.66], [-6.184, 5.814, 19.658], [-5.477, 8.264, 19.665], [-0.64, 7.784, 19.676], [-4.106, 4.332, 19.663], [0.766, 3.845, 19.652], [1.446, 6.306, 19.661], [-4.781, 10.726, 19.672], [0.065, 1.386, 19.67], [-3.399, 6.771, 19.652], [-2.712, 9.248, 19.677], [2.813, 6.808, 21.667], [-0.62, 3.344, 21.665], [-1.336, 9.728, 21.677], [-4.777, 6.304, 21.659], [0.062, 5.815, 21.654], [0.753, 8.261, 21.658], [-6.84, 7.757, 21.677], [2.127, 4.325, 21.659], [-4.098, 8.756, 21.679], [-3.412, 11.22, 21.654], [-2.693, 4.831, 21.633], [-2.003, 7.282, 21.664]]}}], "notes_on_the_results": {"notes": ["the search could add or remove atoms at the chemical potentials given, as if from a reservoir, and the interface energy includes what that gained; had the two crystals been their only source, with pure elements left over or the alloy's proportions shifted, the same cells would give 1.55 J/m², or less if those elements reacted in turn"]}, "run_times": ["structure search with the learned potential PET-MAD, 5 runs (100 to 214 atoms): 576 to 1,117 s each on 16 vCPUs (AMD EPYC).", "r²SCAN relaxation in our DFT code, 4 runs (100 to 214 atoms): 83 to 333 s each on 16 vCPUs (AMD EPYC).", "r²SCAN single point in our DFT code (100 atoms): 304 s on 16 vCPUs (AMD EPYC).", "r²SCAN single point in our DFT code, 2 runs (109 to 162 atoms): 167 to 444 s each on 16 vCPUs (AMD EPYC, Intel Xeon).", "r²SCAN single point in our DFT code (214 atoms): 116 s on 60 vCPUs (AMD EPYC)."]}